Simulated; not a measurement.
{"formula": "Ga2BiP", "space_group": "I-42d", "property": "effective masses", "method": {"name": "r²SCAN+rVV10 without spin–orbit coupling or phonons, as the bare bands' conductivity masses, averaged over each edge's carriers at 300 K", "program": "The DFT code and BoltzTraP2 26.3.1"}, "notes": ["A carrier's mass is the harmonic mean over directions.", "The distance to the next band is the least at one k-point, among the states within 0.1 eV of the edge.", "A density-of-states mass gives the effective density of states at 300 K, and can lie under the conductivity mass where a band isn't parabolic.", "Spin–orbit coupling on its heavy atoms can change the masses markedly.", "The remaining notes are on the crystal's structure and ground state.", "Without spin–orbit coupling, the gap in r²SCAN+rVV10 of a compound of Pb, Bi or Po can be far wider than the real one, as it is in PbTe and Bi₂Te₃.", "With spin–orbit coupling a gap in r²SCAN+rVV10 is usually too narrow, so it needn't be nearer the real one than the gap without."], "caution": "Some of these results are doubtful; see the notes after them.", "structure": {"cell": {"a": 5.877, "c": 11.577}, "sites": [["Ga", "8d", 0.298, 0.25, 0.125], ["Bi", "4a", 0, 0, 0], ["P", "4b", 0, 0, 0.5]], "relaxed_in": "r²SCAN+rVV10", "starting_structure": "a calculated one from the Alexandria database"}, "values": {"electron_mass_mₑ": 0.027, "electron_masses_by_direction_mₑ": {"in the ab plane": 0.03, "along c": 0.022}, "electron_density_of_states_mass_mₑ": 0.023, "effective_density_of_conduction_states_at_300_K_per_cm3": 9e+16, "conduction_bottom_at": "Γ", "distance_to_the_next_conduction_band_eV": 0.74, "hole_mass_mₑ": 0.24, "hole_masses_by_direction_mₑ": {"in the ab plane": 0.36, "along c": 0.15}, "hole_density_of_states_mass_mₑ": 0.34, "effective_density_of_valence_states_at_300_K_per_cm3": 5e+18, "valence_top_at": "Γ", "distance_to_the_next_valence_band_eV": 0.09}, "ground_state": {"method": "r²SCAN+rVV10", "program": "dft", "energy_above_hull_meV_per_atom": 57, "magnetic_order": "none"}, "notes_on_the_results": {"notes": ["Spin–orbit coupling may invert these bands, which would make these masses false."], "on_the_method": {"known_error": "Spin–orbit coupling takes much of this crystal's gap, so these masses can be far off, which our tests don't cover."}}, "run_times": {"this_property": ["r²SCAN+rVV10 single point with band energies (8 atoms, 147 k-points, bands at 30 k-points): 13 s on 4 vCPUs (AMD EPYC).", "r²SCAN+rVV10 single point with band energies, 5 runs (8 atoms, 147 k-points): from 8 s (bands at 116 k-points) to 15 s (bands at 236 k-points) on 16 vCPUs (AMD EPYC), summing to 61 s.", "BoltzTraP2, band interpolation and Boltzmann transport (8 atoms, 5 bands, 604 irreducible k-points): 21 s on 4 vCPUs (AMD EPYC).", "Together these used 19 vCPU-minutes."]}}